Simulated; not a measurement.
{"formula": "NaMnPO4", "space_group": "Pnma", "property": "Bader charges", "method": {"name": "r²SCAN+U (U = 1.7 eV on Mn), with Bader's analysis of the density", "program": "our DFT code", "known_error": "In our tests on over 100 crystals, our DFT code's and VASP's mean charges of an element differed by 0.01 e in the median, and by about 0.3 e at most, in perchlorates, where our DFT code's match a calculation with all the electrons."}, "notes": ["A Bader charge is not an oxidation state: in a salt it's usually smaller, and in an alloy it also counts how the atoms share the space.", "Our own script averages the atoms' charges, and gives any maximum of the density on a bond between two like atoms of a non-metal or metalloid to those atoms.", "The remaining notes are on the crystal's structure and ground state.", "A real form can lie above another if it is made at high pressure or temperature. DFT can also misrank two forms, as r²SCAN puts rutile above anatase, and hcp Co above bcc.", "In our tests on oxides of divalent Mn or Ni, the gap in r²SCAN with a U was mostly too narrow, by up to 1.8 eV.", "r²SCAN+U can choose the wrong magnetic order, or give one to a crystal that really has none."], "caution": "The crystal's structure or ground state is in some doubt; see the notes after the results.", "values": {"mean_charges_e": {"Na": 0.89, "Mn": 1.6, "P": 3.86, "O": -1.59}, "mean_basin_volumes_Å3": {"Na": 8.0, "Mn": 10.5, "P": 2.8, "O": 14.7}}, "structure": {"cell": {"a": 9.111, "b": 6.889, "c": 5.096}, "sites": [["Na", "4c", 0.1484, 0.25, 0.4748], ["Mn", "4a", 0, 0, 0], ["P", "4c", 0.3235, 0.25, 0.9731], ["O", "4c", 0.1522, 0.25, 0.9583], ["O", "4c", 0.3789, 0.25, 0.2606], ["O", "8d", 0.1215, 0.5679, 0.3318]], "relaxed_in": "r²SCAN+U (U = 1.7 eV on Mn)", "starting_structure": "a measured one from the Crystallography Open Database"}, "ground_state": {"method": "r²SCAN+U", "program": "our DFT code", "energy_above_hull_meV_per_atom": 9, "magnetic_order": "antiferromagnetic"}, "notes_on_the_results": {"notes": ["The remaining notes are on the crystal's structure and ground state.", "The crystal lies 9 meV per atom above another structure of this formula, one from the Materials Project in space group Pnma too but with its atoms arranged differently."]}, "run_times": {"this_property": ["Our DFT code, r²SCAN+U single point with Bader charges (28 atoms, 120 k-points, spin-polarised): 50 s on 16 vCPUs (AMD EPYC)."]}}